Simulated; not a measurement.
{"formula": "NiWO(PO4)2", "space_group": "Pnma", "property": "electric field gradients and quadrupole couplings", "method": {"name": "r²SCAN+U (U = 2.4 eV on Ni and 3 eV on W)", "program": "our DFT code", "known_error": "In our tests on 74 crystals, none a known magnet or with a U, 83 quadrupole couplings lay typically 10% from the measured ones, but small ones can be far off, and in four salts with nearly degenerate d orbitals Fe's Mössbauer splittings were mostly 1.6 to 3 times too large."}, "notes": ["The gradients are for atoms at rest. Vzz is the tensor's principal value of largest size. A coupling is the size of eQVzz/h, for the isotope's tabulated quadrupole moment Q (Stone, IAEA, INDC(NDS)-0833, 2021). A site's number counts its element's sites in the structure's order.", "Spin–orbit coupling is left out, which can move the gradients at and beside W. In our tests it moved some heavy elements' by next to nothing, and Bi's in Bi₂Se₃ by over half.", "The gradient at Ni is less sure than the known error says. In our repeats of gradients over 0.3 × 10²¹ V/m² that passed our other checks, our DFT code's and VASP's sizes differed by over a quarter at 17 of 48 sites of Ni and 12 of 44 of Ir, against 4% of all others.", "We haven't compared a gradient at W with measurement, so the known error doesn't cover it.", "The gradients are those of the magnetic state, whose order, uneven filling of the orbitals or slight distortion can give a site a gradient or an asymmetry that the structure's symmetry forbids. Where it makes a site's atoms differ, the largest is given. An NQR line leaves out the hyperfine field of that order, which would split it.", "The remaining notes are on the crystal's structure and ground state.", "In our tests on oxides of divalent Mn or Ni, the gap in r²SCAN with a U was mostly too narrow, by up to 1.8 eV.", "r²SCAN+U can choose the wrong magnetic order, or give one to a crystal that really has none."], "caution": "Some of these results are doubtful; see the notes after them.", "values": {"sites": {"Ni": {"Vzz_1e21_V_per_m2": -9.26, "asymmetry": 0.98, "isotope": "61Ni", "quadrupole_coupling_size_MHz": 36.3, "highest_NQR_line_MHz": 20.8}, "W": {"Vzz_1e21_V_per_m2": -31.2, "asymmetry": 0.36}, "P1": {"Vzz_1e21_V_per_m2": 5.36, "asymmetry": 0.74}, "P2": {"Vzz_1e21_V_per_m2": -2.33, "asymmetry": 0.46}, "O1": {"Vzz_1e21_V_per_m2": 11.2, "asymmetry": 0.1, "Vzz_axis": "towards a neighbouring P", "isotope": "17O", "quadrupole_coupling_size_MHz": 6.92, "highest_NQR_line_MHz": 2.07}, "O2": {"Vzz_1e21_V_per_m2": -3.71, "asymmetry": 0.0, "Vzz_axis": "at 40° to its shortest bond (to W)", "isotope": "17O", "quadrupole_coupling_size_MHz": 2.3, "highest_NQR_line_MHz": 0.689}, "O3": {"Vzz_1e21_V_per_m2": 6.23, "asymmetry": 0.38, "Vzz_axis": "at 22° to its shortest bond (to P)", "isotope": "17O", "quadrupole_coupling_size_MHz": 3.86, "highest_NQR_line_MHz": 1.13}, "O4": {"Vzz_1e21_V_per_m2": 5.95, "asymmetry": 0.13, "Vzz_axis": "at 33° to its shortest bond (to P)", "isotope": "17O", "quadrupole_coupling_size_MHz": 3.68, "highest_NQR_line_MHz": 1.1}, "O5": {"Vzz_1e21_V_per_m2": 8.93, "asymmetry": 0.79, "Vzz_axis": "towards a neighbouring P", "isotope": "17O", "quadrupole_coupling_size_MHz": 5.53, "highest_NQR_line_MHz": 1.51}, "O6": {"Vzz_1e21_V_per_m2": 10.6, "asymmetry": 0.25, "Vzz_axis": "at 12° to its shortest bond (to P)", "isotope": "17O", "quadrupole_coupling_size_MHz": 6.56, "highest_NQR_line_MHz": 1.95}, "O7": {"Vzz_1e21_V_per_m2": 8.64, "asymmetry": 0.37, "Vzz_axis": "at 14° to its shortest bond (to P)", "isotope": "17O", "quadrupole_coupling_size_MHz": 5.35, "highest_NQR_line_MHz": 1.56}}}, "structure": {"cell": {"a": 13.904, "b": 6.336, "c": 7.818}, "sites": [["Ni", "4a", 0, 0, 0], ["W", "4c", 0.1273, 0.25, 0.356], ["P", "4c", 0.3203, 0.25, 0.3826], ["P", "4c", 0.4415, 0.25, 0.8432], ["O", "4c", 0.0255, 0.25, 0.5301], ["O", "4c", 0.0605, 0.25, 0.1633], ["O", "4c", 0.236, 0.25, 0.5207], ["O", "4c", 0.2446, 0.25, 0.2253], ["O", "4c", 0.4741, 0.25, 0.6597], ["O", "8d", 0.1211, 0.5549, 0.3795], ["O", "8d", 0.1237, 0.5482, 0.883]], "relaxed_in": "r²SCAN+U (U = 2.4 eV on Ni and 3 eV on W)", "starting_structure": "a calculated one from the Materials Project"}, "ground_state": {"method": "r²SCAN+U", "program": "our DFT code", "energy_above_hull_meV_per_atom": 59, "magnetic_order": "ferromagnetic", "kind_of_order_is_decided_in_this_method": false}, "notes_on_the_results": {"notes": ["By Löwdin's projections, O1's p orbital along the axis of Vzz holds 1.54 electrons, and the two across it 1.78 each on average; O5's p orbital along the axis of Vzz holds 1.58 electrons, and the two across it 1.79 each on average; O6's p orbital along the axis of Vzz holds 1.52 electrons, and the two across it 1.76 each on average. These counts move charge from anions to cations, so they compare only between sites with like neighbours, and to about 0.03 electron. In our tests such counts followed large changes of a gradient, but not always those of about 10%.", "Where the asymmetry is near 1, Vzz's sign and axis say little.", "The remaining notes are on the crystal's structure and ground state.", "The magnetic order is undecided, since the lowest states are too close to rank with confidence."]}, "run_times": {"this_property": ["Our DFT code, r²SCAN+U single point with electric field gradients (52 atoms, 72 k-points, spin-polarised): 4.8 min on 16 vCPUs (Intel Xeon).", "Our DFT code, r²SCAN+U single point (52 atoms, 72 k-points, spin-polarised): 4.7 min on 16 vCPUs (Intel Xeon).", "Together these used 2.5 vCPU-hours."]}}